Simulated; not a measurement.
{"formula": "MgFeIn4", "space_group": "Pmma", "property": "altermagnetism and spin splitting", "method": {"name": "r²SCAN", "program": "dft", "known_error": "Its classing of a given order agreed with a second analysis for all 137 antiferromagnets in our tests, so it is as sure as the calculated order and structure."}, "notes": ["The remaining notes are on the crystal's structure and ground state.", "r²SCAN puts the magnetic metals Cr, Fe and Co too low in energy beside many of their compounds, so one that has been made can seem unstable, most of all where that element is among its competing phases.", "r²SCAN can give a metal moments that are too large, or that the real one lacks, and can choose the wrong order."], "caution": "The crystal's structure or ground state is in some doubt; see the notes after the results.", "values": {"is_altermagnet": false, "largest_spin_moment_within_a_sphere_μB": 2.44}, "structure": {"cell": {"a": 9.065, "b": 3.984, "c": 7.331}, "sites": [["Mg", "2e", 0.25, 0, 0.4296], ["Fe", "2e", 0.25, 0, 0.8138], ["In", "2a", 0, 0, 0], ["In", "2f", 0.25, 0.5, 0.0994], ["In", "4j", 0.0682, 0.5, 0.6796]], "relaxed_in": "r²SCAN", "starting_structure": "a guess, made by putting other elements into a known structure and scaling its cell"}, "ground_state": {"method": "r²SCAN", "program": "dft", "energy_above_hull_meV_per_atom": 115, "magnetic_order": "antiferromagnetic"}, "notes_on_the_results": {"notes": ["In the calculated order, spins are parallel out to 3.98 Å, and opposed in all of the Fe–Fe pairs at 5.29 Å and in all at 6.46 Å. The real crystal's pattern can be another.", "It isn't an altermagnet, since an inversion takes one spin's atoms to the other's, which makes the two spins' bands the same at every k-point. None of the orders that were searched is one.", "The remaining notes are on the crystal's structure and ground state.", "The crystal's relaxation moved far from the starting structure."]}}